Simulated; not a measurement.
{"title": "First ligand exchange, on α-cristobalite SiO₂(101) with 4.9 NH₂ per nm²: ZrCp(NMe₂)₃ binds at N–H and loses NMe₂ as HNMe₂", "sort": "first ligand exchange", "process": "Steps of this sort occur in a precursor's half-cycle of atomic layer deposition. These molecules and this surface are one of many combinations that were calculated for comparison, and need not be a working process.", "equation": "N–H* + ZrCp(NMe₂)₃ → N–Zr(C₅H₅)(NMe₂)₂* + HNMe₂", "notation": "A star marks what is bound to the surface. Cp is cyclopentadienyl and NMe₂ is dimethylamido.", "surface": "α-cristobalite SiO₂(101) with 4.9 NH₂ per nm²", "molecules": ["ZrCp(NMe₂)₃, (cyclopentadienyl)tris(dimethylamido)zirconium", "HNMe₂, dimethylamine"], "series": [{"series": "on several surfaces: ZrCp(NMe₂)₃ binds at X–H and loses NMe₂ as HNMe₂", "what_changes": "the surface", "here": "α-cristobalite SiO₂(101) with 4.9 NH₂ per nm²"}, {"series": "on α-cristobalite SiO₂(101) with 4.9 NH₂ per nm²: a precursor of Zr binds at N–H and loses NMe₂ as HNMe₂", "what_changes": "the rest of the precursor", "here": "ZrCp(NMe₂)₃"}], "method": {"slab": "The slab was cut from the bulk crystal, with two sheets of tetrahedra. Its lowest layers are held at the bulk's places, and their cut bonds are capped with H. Its top was annealed with the learned potential PET-MAD-S 1.6, and r²SCAN+rVV10 then chose among several forms. The cell has r²SCAN+rVV10's own lattice constants. Its top sheet keeps the crystal's tilts. In r²SCAN+rVV10 another pattern of tilts is lower, by 9 meV for each NH₂. For this record DFT relaxed all but the 40 held atoms of the slab's 120 (Si₃₂N₈H₂₄O₅₆), in a periodic cell of 12.86 by 12.86 Å at 99° (1.63 nm²) that is 27.5 Å high. Any DFT that went into making the slab beforehand, as for its lattice constants, was done in our DFT code, another plane-wave PAW code.", "dft": "Plane-wave PAW DFT in VASP 6.6.1, with a cutoff of 500 eV, the Γ point alone, Gaussian smearing of 0.01 eV and a dipole correction. Each gas is one molecule in a box, at the same cutoff. The PAW datasets are VASP's C_GW_new, H_GW, N_GW_new, O_GW_new, Si and Zr_sv_GW, whose projectors are applied in real space on slabs. Structures were converged on r²SCAN+rVV10's own forces, to 0.03 eV/Å unless a doubt says otherwise, by our optimiser, in which a learned potential only chooses the next point. Each energy is then a single point from a fresh start, with its total moment held at a whole number. Where a closed shell on a slab had orbitals that polarise easily, or a narrow gap, a start with opposed moments was tried too, and a triplet if that won, if the gap was narrow or, in r²SCAN+rVV10, if one atom had filled and empty levels close together. A molecule with a small gap was tried at other total moments. Other methods began from r²SCAN+rVV10's moments, and on a slab kept an open shell's total. The lowest state is given, and that search can miss a lower one. The values in HSE06-D3(BJ), rev-vdW-DF2 and RPBE are such single points on r²SCAN+rVV10's structures, and not those methods' own minima or saddles. RPBE has no dispersion term, so can put a state that dispersion binds, as it does a large adsorbed molecule, far too high. Short launches in RPBE start each run, seed its spins, and print the charges of r²SCAN+rVV10's orbitals, which they then hold still. Their energies and forces, of which VASP can warn, aren't used.", "search": "Paths were searched with the potential PET-MAD (PET-MAD-S 1.6, learned from r²SCAN without spin), with D3(BJ) added. From 16 choices of reacting atoms it relaxed 224 poses with the bonds half made, tried to climb from 32 of them to saddles, and drove the bonds from 20 other starts, and found 47 paths, repeats included. The choices were of these sorts: at an NH₂ bonded to one Si, with that group's own hydrogen; at an NH₂ bonded to one Si, with the proton of a neighbour, an NH₂ bonded to one Si; at an NH₂ bonded to one Si, with that group's own hydrogen, from a start that also touches an NH₂ bonded to one Si. A second learned potential made 186 further searches for saddles and relaxed 200 poses of the adsorbed gas. The path that is given began as the second potential's proposal. 10 of the lowest paths were then tried in DFT. The record gives one that runs downhill from the gas if there is one, and otherwise the lowest, preferring those without side reactions. Each saddle has a negative curvature in DFT, and was followed down on both sides. A lower path, or another reaction altogether, may exist. Any barrier between the gas and the path's start wasn't searched for in DFT.", "clusters": "A value “on a cluster” is the slab's in HSE06-D3(BJ), plus the named method's less HSE06-D3(BJ)'s on C11H28N4SiZr, which is cut from each structure around the reacting atoms, with H on its 3 cut bonds. A gas is its own cluster. Those runs are PySCF's, all-electron and scalar-relativistic (X2C), with density fitting and no counterpoise correction. The functionals are in x2c-TZVPPall with added diffuse functions, and the VV10 and rVV10 terms are evaluated on densities that were converged without them. Whatever the cluster leaves out, such as most of a molecule's binding by dispersion, stays the hybrid's. As a test of the cut, the change from r²SCAN+rVV10 to HSE06-D3(BJ) in the barrier differs by 0.02 eV between cluster and slab, or 5% of that value. In six other cases, ωB97M-V's values on a cluster lay a mean 0.07 eV (6%) from its values on the whole slab in our DFT code, mostly binding more, and 0.19 eV (25%) for one adsorption.", "zero_point_terms": "They are harmonic, from the vibrations of 14 atoms at and around the reacting bonds, with all the others held. Each is for r²SCAN+rVV10's own states, and needn't suit a method whose value is between others. None is given for a value whose free molecule isn't wholly among those atoms. DFT's are from central differences of 0.03 Å, which soften the turning of an X–H, so that a free H₂'s or HF's reads up to about 200i cm⁻¹. "}, "known_errors": ["This sort of step missed our check against measurements. Against 4 measured apparent activation energies, of silanes with silica's OH and of water with Al–CH₃, with zero-point terms added, r²SCAN+rVV10 was off by 0.27 eV on average (31% of their mean size), and too low in 2. On the same structures the error was 0.26 eV (30%) in HSE06-D3(BJ), 0.28 eV (33%) in rev-vdW-DF2, 0.48 eV (56%) in RPBE. Of 5 differences over 0.3 eV between those cases, r²SCAN+rVV10 had the right sign in 3, and was off by 0.45 eV (55%) on average. One reference was measured in supercritical CO₂, and one is our slope through two measured rates. No barrier of a metal precursor, or on a nitride, was checked. As a rough test of energies, one molecule's ligand exchanges in r²SCAN+rVV10 released this share of a whole cycle's measured heat, which includes the film's condensation: 72% for Al₂O₃. These checks, and any counts of repeated searches, are from calculations in our DFT code, another code. On our DFT code's structures for 81 cases, VASP's barriers and energies differed from that code's by a mean 0.016 eV in r²SCAN+rVV10 (1.4% of their mean size), by 0.009 eV or less in HSE06-D3(BJ) and RPBE (under 1%), and by 0.031 eV in rev-vdW-DF2 (3%). In the 38 quickest of 64 cases that were repeated whole, r²SCAN+rVV10's values differed by a median 0.013 eV (1%). But three of those searches ended with another path or site, and had values up to fourfold, or 1.5 eV, apart.", "In 97 random steps of this kind, searched with one potential, a second search with twice the tries found a path more than 0.1 eV lower, or one with no barrier, in 16, where barriers averaged 0.9 eV. Three slower ones hadn't ended, and neither search can find a mechanism that wasn't among its routes.", "In our DFT code, a finer k-mesh moved barriers and reaction energies by under 0.01 eV on average (under 1%), and by 0.17 eV at most.", "Energies are electronic ones, extrapolated to no smearing, with no zero-point, thermal or entropy terms and no spin–orbit coupling. They hold for this slab and coverage, and the slab's size wasn't varied for this case."], "reacting_bonds": {"site_and_mechanism": "at an NH₂ bonded to one Si, with that group's own hydrogen", "bonds_to_form": ["H120–N142", "Zr121–N112"], "bonds_to_break": ["N112–H120"], "bonds_free_to_break_or_stay": ["Zr121–N142"]}, "outcome": "One saddle was found on the path.", "values": [{"quantity": "barrier", "definition": "The energy of the saddle less that of the adsorbed complex. The path itself starts 0.10 eV above the latter, and no barrier between those two was calculated.", "eV": {"r²SCAN+rVV10": 0.43, "HSE06-D3(BJ)": 0.49, "rev-vdW-DF2": 0.47, "RPBE": 0.96, "ωB97M-V on a cluster": 0.52}, "agreement": "The slab's 3 methods with dispersion span 0.06 eV, or 14% of r²SCAN+rVV10's value.", "zero_point_term_to_add_eV": {"r²SCAN+rVV10": -0.11}}, {"quantity": "saddle's energy from the gas", "definition": "The energy of the saddle less that of the reactants apart. It's negative where the saddle lies below the gas's level.", "eV": {"r²SCAN+rVV10": -0.5, "HSE06-D3(BJ)": -0.47, "rev-vdW-DF2": -0.34, "RPBE": 1.53, "ωB97M-V on a cluster": -0.44}, "agreement": "The slab's 3 methods with dispersion agree on the sign, and span 0.16 eV, or 32% of r²SCAN+rVV10's value. RPBE, without dispersion, has the opposite sign to r²SCAN+rVV10."}, {"quantity": "reverse barrier", "definition": "The energy of the saddle less that of the path's end.", "eV": {"r²SCAN+rVV10": 0.51, "HSE06-D3(BJ)": 0.52, "rev-vdW-DF2": 0.46, "RPBE": 0.39, "ωB97M-V on a cluster": 0.67}, "agreement": "The slab's 3 methods with dispersion span 0.06 eV, or 12% of r²SCAN+rVV10's value.", "zero_point_term_to_add_eV": {"r²SCAN+rVV10": -0.17}}, {"quantity": "largest rise", "definition": "Each method's own largest rise from one state to a later one, between the reactants and the products, among the states that it calculated. In r²SCAN+rVV10 it's from the adsorbed complex to the saddle.", "eV": {"r²SCAN+rVV10": 0.43, "HSE06-D3(BJ)": 0.49, "rev-vdW-DF2": 0.47, "RPBE": 1.53, "ωB97M-V on a cluster": 0.52}, "agreement": "The slab's 3 methods with dispersion span 0.06 eV, or 14% of r²SCAN+rVV10's value.", "zero_point_term_to_add_eV": {"r²SCAN+rVV10": -0.11}}, {"quantity": "adsorption energy", "definition": "The energy of the adsorbed complex less that of the reactants apart. It's negative where the gas binds, before it reacts. Only places near the reacting sites were searched.", "eV": {"r²SCAN+rVV10": -0.93, "HSE06-D3(BJ)": -0.96, "rev-vdW-DF2": -0.81, "RPBE": 0.57, "ωB97M-V on a cluster": -0.96}, "agreement": "The slab's 3 methods with dispersion agree on the sign, and span 0.15 eV, or 16% of r²SCAN+rVV10's value. RPBE, without dispersion, has the opposite sign to r²SCAN+rVV10."}, {"quantity": "reaction energy", "definition": "The energy of the products apart less that of the reactants apart. It's negative where the step releases energy. The surface after was relaxed from this path's end, and may not be in its lowest form.", "eV": {"r²SCAN+rVV10": -0.64, "HSE06-D3(BJ)": -0.77, "rev-vdW-DF2": -0.55, "RPBE": 0.19, "ωB97M-V on a cluster": -0.77}, "agreement": "The slab's 3 methods with dispersion agree on the sign, and span 0.22 eV, or 34% of r²SCAN+rVV10's value. RPBE, without dispersion, has the opposite sign to r²SCAN+rVV10."}, {"quantity": "reaction energy to the lowest product found", "definition": "The same equation's energy, to the lowest product of a separate search over sites and conformers, which a learned potential proposed and DFT relaxed. No path to that product was calculated. This case's series take this value. Its route or site, before it relaxed: at an NH₂ bonded to one Si, with that group's own hydrogen. In it N112 is bonded to H116, Si84 and Zr121. It's the lower of the two in r²SCAN+rVV10, but in RPBE the product of the plain reaction energy lies lower.", "eV": {"r²SCAN+rVV10": -0.77, "HSE06-D3(BJ)": -0.89, "rev-vdW-DF2": -0.65, "RPBE": 0.29}, "agreement": "The slab's 3 methods with dispersion agree on the sign, and span 0.24 eV, or 31% of r²SCAN+rVV10's value. RPBE, without dispersion, has the opposite sign to r²SCAN+rVV10."}, {"quantity": "reaction energy before anything leaves", "definition": "The energy of the path's end less that of the reactants apart.", "eV": {"r²SCAN+rVV10": -1.01, "HSE06-D3(BJ)": -0.99, "rev-vdW-DF2": -0.8, "RPBE": 1.14, "ωB97M-V on a cluster": -1.11}, "agreement": "The slab's 3 methods with dispersion agree on the sign, and span 0.21 eV, or 21% of r²SCAN+rVV10's value. RPBE, without dispersion, has the opposite sign to r²SCAN+rVV10."}, {"quantity": "desorption energy of what leaves", "definition": "The energy of the products apart less that of the path's end. It includes the surface's relaxation afterwards, and no barrier to it was searched for.", "eV": {"r²SCAN+rVV10": 0.37, "HSE06-D3(BJ)": 0.21, "rev-vdW-DF2": 0.25, "RPBE": -0.95, "ωB97M-V on a cluster": 0.34}, "agreement": "The slab's 3 methods with dispersion agree on the sign, and span 0.16 eV, or 43% of r²SCAN+rVV10's value. RPBE, without dispersion, has the opposite sign to r²SCAN+rVV10.", "zero_point_term_to_add_eV": {"r²SCAN+rVV10": -0.08}}], "rate_constants": {"about": "log₁₀ of rates in s⁻¹ over one saddle at one site, by harmonic transition-state theory. Each takes its method's energies, and r²SCAN+rVV10's quantum vibrations of the atoms that the zero-point terms cover, with those under 50 cm⁻¹ raised to that. The spread is that of the methods with dispersion. It isn't the whole error, since tunnelling, other paths, anharmonic motion and the other atoms' entropy are left out. None is given where a barrier is too low for the theory, or from a molecule that the method binds by under 3kT. They haven't been checked against measurements, and aren't rates of growth or etching.", "tables": [{"of": "From the adsorbed complex over the saddle. The molecule can desorb instead, so this doesn't rank gases by how readily they react.", "rates": [{"celsius": 100, "log10_per_second": {"r²SCAN+rVV10": 7.9, "HSE06-D3(BJ)": 7.1, "rev-vdW-DF2": 7.3, "RPBE": null, "ωB97M-V on a cluster": 6.7}, "spread_in_decades": 1.2}, {"celsius": 200, "log10_per_second": {"r²SCAN+rVV10": 8.8, "HSE06-D3(BJ)": 8.2, "rev-vdW-DF2": 8.3, "RPBE": null, "ωB97M-V on a cluster": 7.9}, "spread_in_decades": 0.9}, {"celsius": 300, "log10_per_second": {"r²SCAN+rVV10": 9.4, "HSE06-D3(BJ)": 8.9, "rev-vdW-DF2": 9.0, "RPBE": null, "ωB97M-V on a cluster": 8.6}, "spread_in_decades": 0.8}, {"celsius": 400, "log10_per_second": {"r²SCAN+rVV10": 9.8, "HSE06-D3(BJ)": 9.4, "rev-vdW-DF2": 9.5, "RPBE": null, "ωB97M-V on a cluster": 9.2}, "spread_in_decades": 0.6}]}, {"of": "Backwards from the path's end over the saddle. The molecule can desorb instead, so this doesn't rank gases by how readily they react.", "rates": [{"celsius": 100, "log10_per_second": {"r²SCAN+rVV10": 7.8, "HSE06-D3(BJ)": 7.7, "rev-vdW-DF2": 8.5, "RPBE": null, "ωB97M-V on a cluster": 5.8}, "spread_in_decades": 2.7}, {"celsius": 200, "log10_per_second": {"r²SCAN+rVV10": 8.9, "HSE06-D3(BJ)": 8.8, "rev-vdW-DF2": 9.4, "RPBE": null, "ωB97M-V on a cluster": 7.2}, "spread_in_decades": 2.2}, {"celsius": 300, "log10_per_second": {"r²SCAN+rVV10": 9.5, "HSE06-D3(BJ)": null, "rev-vdW-DF2": 10.0, "RPBE": null, "ωB97M-V on a cluster": 8.2}}, {"celsius": 400, "log10_per_second": {"r²SCAN+rVV10": 10.0, "HSE06-D3(BJ)": null, "rev-vdW-DF2": null, "RPBE": null, "ωB97M-V on a cluster": 8.9}}]}]}, "notes": ["HSE06-D3(BJ)'s exact exchange is on VASP's coarser grid (PRECFOCK = Fast). "], "states": {"about": "All of these are r²SCAN+rVV10's, unless a key names another method. An atom's number is its place in the cell, and a bonded neighbour is any atom within about 1.3 times the sum of the covalent radii, which at a saddle can be a mere contact. Energies count from the surface before the step, with any arriving gas far away. An imaginary wavenumber is from DFT's curvature along a direction that the optimiser's model gave, so its size is roughly a lower limit. Stiff vibrations are the harmonic ones above 1300 cm⁻¹, of the atoms around the reacting bonds alone. A slab's gap and edges are those of the whole thin slab at its k-points, surface states and underside included, so they aren't the material's own. Where a molecule has no bound empty level, its LUMO is a state of its box. The dipole is the whole cell's, and is positive where its positive end is on top. Bader's charges are from VASP's smooth valence density, in basins that critic2 found, and in tests lay up to 0.23 e from those of our DFT code (about 6% of Si's, and 10% of H's). Bader's charges are left out where their basins were doubtful, and on a slab with covalent bonds between like atoms, where their signs can mislead. Hirshfeld's are on another scale, and are usually several times smaller. ", "in_order": [{"state": "the surface before the step", "is": "a minimum", "lengths_Å": {"N112–H120": 1.01}, "stiff_vibrations_per_cm": [1560, 3466, 3613], "bonded_neighbours_Å": {"N112": "H120 1.01, H116 1.02, Si84 1.71", "H120": "N112 1.01"}, "bader_charges_e": {"N112": -1.68, "H120": 0.44}, "hirshfeld_charges_e": {"N112": -0.3, "H120": 0.11}, "gap_eV": {"r²SCAN+rVV10": 5.43, "HSE06-D3(BJ)": 6.01}, "band_edges_from_the_vacuum_eV": {"r²SCAN+rVV10": {"highest_filled": -5.93, "lowest_empty": -0.5}, "HSE06-D3(BJ)": {"highest_filled": -6.71, "lowest_empty": -0.71}}, "dipole_e_Å": 1.29}, {"state": "the arriving gas", "is": "a molecule of ZrC₁₁H₂₃N₃", "lengths_Å": {"Zr121–N142": 2.07}, "bonded_neighbours_Å": {"Zr121": "N133 2.06, N151 2.06, N142 2.07, C125 2.54, C126 2.56, C124 2.57, C123 2.59, C122 2.59", "N142": "C141 1.44, C143 1.45, Zr121 2.07"}, "hirshfeld_charges_e": {"N142": -0.27}, "homo_lumo_gap_eV": {"r²SCAN+rVV10": 3.53, "HSE06-D3(BJ)": 4.4}}, {"state": "the adsorbed complex", "is": "a minimum off the path, the lowest that was found with the gas whole, which may lie at another site", "energy_eV": -0.93, "lengths_Å": {"Zr121–N142": 2.07, "Zr121–H120": 2.97, "N142–H120": 2.22}, "bonded_neighbours_Å": {"H120": "N112 1.02", "Zr121": "N133 2.06, N142 2.07, N151 2.08, C123 2.54, C122 2.56, C124 2.56, C126 2.58, C125 2.59", "N142": "C143 1.45, C141 1.46, Zr121 2.07"}, "hirshfeld_charges_e": {"H120": 0.07, "N142": -0.24}, "gap_eV": {"r²SCAN+rVV10": 3.6, "HSE06-D3(BJ)": 4.4}, "dipole_e_Å": 1.26}, {"state": "the path's start", "is": "a minimum", "energy_eV": -0.83, "lengths_Å": {"H120–N142": 2.36, "Zr121–N112": 2.75, "N112–H120": 1.02, "Zr121–N142": 2.12}}, {"state": "the saddle", "is": "a saddle", "energy_eV": -0.5, "lengths_Å": {"H120–N142": 1.36, "Zr121–N112": 2.5, "N112–H120": 1.24, "Zr121–N142": 2.3}, "angles_deg": {"N112–H120–N142": 152, "Zr121–N142–H120": 75, "H120–N112–Zr121": 68, "N142–Zr121–N112": 63}, "imaginary_wavenumber_per_cm": 1053, "bonded_neighbours_Å": {"N112": "H116 1.02, H120 1.24, Si84 1.70, Zr121 2.50", "H120": "N112 1.24, Zr121 2.35", "Zr121": "N151 2.05, N133 2.10, N142 2.30, N112 2.50, H120 2.35, C122 2.51, C123 2.54, C126 2.54, C124 2.59, C125 2.60, C150 2.78", "N142": "C141 1.46, C143 1.46, Zr121 2.30"}, "bader_charges_e": {"N112": -1.8, "H120": 0.49, "Zr121": 2.32, "N142": -1.26}, "hirshfeld_charges_e": {"N112": -0.34, "H120": 0.05, "N142": -0.2}, "gap_eV": {"r²SCAN+rVV10": 3.06, "HSE06-D3(BJ)": 3.98}, "dipole_e_Å": 0.95}, {"state": "the path's end", "is": "a minimum", "energy_eV": -1.01, "lengths_Å": {"H120–N142": 1.02, "Zr121–N112": 2.26, "N112–H120": 2.08, "Zr121–N142": 2.52}, "bonded_neighbours_Å": {"N112": "H116 1.02, Si84 1.68, Zr121 2.26", "H120": "N142 1.02", "Zr121": "N151 2.05, N133 2.14, N112 2.26, N142 2.52, C126 2.54, C122 2.54, C123 2.55, C124 2.57, C125 2.58, C150 2.80", "N142": "H120 1.02, C143 1.47, C141 1.47, Zr121 2.52"}, "hirshfeld_charges_e": {"N112": -0.43, "H120": 0.09, "N142": -0.13}, "gap_eV": {"r²SCAN+rVV10": 3.02, "HSE06-D3(BJ)": 3.9}, "dipole_e_Å": 0.91}, {"state": "the surface after the step", "is": "a minimum", "lengths_Å": {"Zr121–N112": 2.1}, "stiff_vibrations_per_cm": [3343], "bonded_neighbours_Å": {"N112": "H116 1.03, Si84 1.69, Zr121 2.10", "Zr121": "N151 2.05, N133 2.06, N112 2.10, C126 2.50, C122 2.53, C125 2.56, C123 2.57, C124 2.60, C150 2.84"}, "bader_charges_e": {"N112": -1.84, "Zr121": 2.3}, "hirshfeld_charges_e": {"N112": -0.43}, "gap_eV": {"r²SCAN+rVV10": 3.73, "HSE06-D3(BJ)": 4.35}, "band_edges_from_the_vacuum_eV": {"r²SCAN+rVV10": {"highest_filled": -4.57, "lowest_empty": -0.84}, "HSE06-D3(BJ)": {"highest_filled": -5.16, "lowest_empty": -0.81}}, "dipole_e_Å": 1.2}, {"state": "the leaving gas", "is": "a molecule of C₂H₇N", "lengths_Å": {"H120–N142": 1.01}, "bonded_neighbours_Å": {"H120": "N142 1.01", "N142": "H120 1.01, C141 1.45, C143 1.45"}, "bader_charges_e": {"H120": 0.4, "N142": -1.14}, "hirshfeld_charges_e": {"H120": 0.1, "N142": -0.17}, "homo_lumo_gap_eV": {"r²SCAN+rVV10": 5.13, "HSE06-D3(BJ)": 5.61}}]}, "structures": {"about": "Positions in Å of the reacting groups and the atoms that hold them, with the vacuum along +z. The slab is periodic in its plane, so two bonded atoms may be printed a cell apart. The minima and saddles are r²SCAN+rVV10's.", "the path's start": "Si84 -0.28 5.93 12.81; N112 -0.55 5.39 14.42; H116 -1.51 5.08 14.56; H120 0.11 4.70 14.78; Zr121 -0.16 6.58 16.87; C122 1.00 8.84 17.00; C123 -0.31 9.07 17.46; C124 -1.19 8.94 16.37; C125 -0.43 8.62 15.22; C126 0.93 8.56 15.61; H127 1.90 8.85 17.60; H128 -0.59 9.28 18.49; H129 -2.26 9.08 16.39; H130 -0.81 8.48 14.22; H131 1.77 8.35 14.96; C132 1.37 6.66 19.53; N133 0.08 6.35 18.93; C134 -0.94 6.36 19.95; H135 1.39 7.66 19.99; H136 1.62 5.93 20.33; H137 2.17 6.61 18.78; H138 -1.03 7.34 20.45; H139 -0.71 5.62 20.74; H140 -1.91 6.11 19.52; C141 1.88 4.21 17.43; N142 1.52 5.32 16.57; C143 2.54 5.48 15.55; H144 1.90 3.25 16.88; H145 2.89 4.34 17.87; H146 1.17 4.11 18.26; H147 3.52 5.75 15.99; H148 2.71 4.55 14.99; H149 2.26 6.24 14.82; C150 -2.03 4.41 17.18; N151 -2.10 5.84 17.03; C152 -3.43 6.33 17.26; H153 -2.64 3.88 16.42; H154 -2.36 4.07 18.17; H155 -0.99 4.04 17.06; H156 -4.15 5.93 16.52; H157 -3.82 6.02 18.25; H158 -3.47 7.42 17.22", "the saddle": "Si84 -0.28 5.92 12.87; N112 -0.51 5.37 14.46; H116 -1.41 4.90 14.54; H120 0.43 4.93 15.14; Zr121 -0.31 6.57 16.65; C122 0.95 8.72 16.99; C123 -0.39 9.00 17.36; C124 -1.18 8.97 16.19; C125 -0.34 8.65 15.10; C126 0.97 8.50 15.59; H127 1.79 8.66 17.66; H128 -0.74 9.19 18.37; H129 -2.24 9.17 16.12; H130 -0.66 8.56 14.07; H131 1.85 8.26 15.00; C132 1.49 6.23 19.14; N133 0.14 6.14 18.65; C134 -0.78 6.20 19.77; H135 1.66 7.16 19.71; H136 1.74 5.39 19.81; H137 2.21 6.21 18.32; H138 -0.67 7.14 20.34; H139 -0.60 5.38 20.48; H140 -1.82 6.14 19.43; C141 1.53 3.86 16.98; N142 1.34 5.05 16.15; C143 2.60 5.43 15.53; H144 1.81 2.99 16.37; H145 2.32 4.01 17.73; H146 0.62 3.62 17.53; H147 3.29 5.90 16.25; H148 3.12 4.56 15.10; H149 2.43 6.13 14.71; C150 -2.31 4.69 17.07; N151 -2.28 6.13 16.96; C152 -3.57 6.70 17.27; H153 -2.98 4.23 16.33; H154 -2.60 4.35 18.08; H155 -1.31 4.25 16.89; H156 -4.35 6.35 16.58; H157 -3.90 6.42 18.28; H158 -3.54 7.79 17.22", "the path's end": "Si84 -0.27 5.87 12.90; N112 -0.54 5.33 14.47; H116 -1.50 4.98 14.50; H120 1.33 4.67 15.12; Zr121 -0.27 6.40 16.45; C122 0.91 8.59 16.94; C123 -0.43 8.79 17.31; C124 -1.21 8.77 16.13; C125 -0.36 8.55 15.03; C126 0.96 8.42 15.53; H127 1.76 8.54 17.62; H128 -0.80 8.91 18.32; H129 -2.28 8.94 16.07; H130 -0.66 8.49 14.00; H131 1.85 8.25 14.94; C132 1.61 6.21 18.97; N133 0.30 5.90 18.44; C134 -0.61 5.82 19.57; H135 1.61 7.15 19.55; H136 1.97 5.43 19.67; H137 2.36 6.32 18.18; H138 -0.65 6.77 20.14; H139 -0.30 5.04 20.28; H140 -1.63 5.59 19.24; C141 1.99 3.87 16.86; N142 1.79 5.02 15.97; C143 3.07 5.60 15.55; H144 2.69 3.16 16.40; H145 2.38 4.20 17.82; H146 1.04 3.37 17.04; H147 3.52 6.16 16.38; H148 3.78 4.83 15.23; H149 2.90 6.28 14.71; C150 -2.24 4.48 16.97; N151 -2.21 5.93 16.90; C152 -3.48 6.49 17.28; H153 -2.91 4.04 16.21; H154 -2.56 4.12 17.96; H155 -1.24 4.05 16.79; H156 -4.30 6.16 16.61; H157 -3.77 6.18 18.30; H158 -3.45 7.58 17.26"}, "run_times": ["search for the step's paths with the learned potential PET-MAD and D3(BJ) (158 atoms): 9,287 s on 16 vCPUs (AMD EPYC).", "first guesses at the step's saddles with the learned potential PET-MAD and D3(BJ) (158 atoms): 694 s on 16 vCPUs (AMD EPYC).", "searches for saddles and their ends with a learned potential, and not DFT, 3 runs (158 atoms): 31 to 170 s each on one shared H100.", "relaxations with a learned potential, and not DFT, 2 runs (148 to 158 atoms): 24 to 26 s each on one shared H100.", "checks of the proposed structures with the learned potential PET-MAD and D3(BJ), 2 runs (158 atoms): 72 to 518 s each on 8 vCPUs (Intel Xeon).", "search for the lowest product with the learned potential PET-MAD and D3(BJ) (158 atoms): 532 s on 16 vCPUs (Intel Xeon).", "single points of a molecule or a capped cluster in HSE06-D3(BJ), ωB97M-V, r²SCAN+rVV10, in a triple-zeta basis, in PySCF, 2 runs (7 to 10 atoms): 23 to 25 s each on 8 vCPUs (AMD EPYC, Intel Xeon).", "single points of a molecule or a capped cluster in HSE06-D3(BJ), ωB97M-V, r²SCAN+rVV10, in a triple-zeta basis, in PySCF, 5 runs (35 to 45 atoms): 409 to 665 s each on 16 vCPUs (AMD EPYC)."]}